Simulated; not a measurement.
{"formula": "TiPdCuIn", "space_group": "F-43m", "property": "relaxed structure and formation energy", "method": {"name": "r²SCAN", "program": "dft", "known_error": "On alloys and other crystals with few anions or none in our tests, it missed measured formation enthalpies by 0.05 eV per atom and volumes by 1.5% on average. Its competing phases and elements may have used any of our builds. Put on one zero, their energies agreed within 0.13 meV per atom in nine of ten, but about one magnetic run in fifty ended in another state."}, "notes": ["A learned potential took the relaxation's first steps, and DFT finished it. No distortion of lower symmetry was looked for, except any that an order of spins or orbitals brings, so the crystal may be unstable against one.", "The hull is built from a list of measured and predicted phases of these elements, in the same method. Most of those were relaxed by a learned potential and then loosely by DFT, which in a few left the potential's cell as it was.", "In our tests the cohesive energies of 22 transition metals missed by 0.4 eV per atom on average, and a compound carries its elements' errors in proportion.", "The states at the Fermi level are averaged over about 0.1 eV.", "Our list of phases has no other structure of this formula, so none was compared."], "values": {"formation_energy_eV_per_atom": -0.402, "energy_above_hull_meV_per_atom": 13, "cohesive_energy_eV_per_atom": 4.17, "band_gap_eV": 0.0, "states_at_fermi_level_per_eV_per_atom": 0.48, "unenhanced_sommerfeld_coefficient_mJ_per_K2_per_mol_of_atoms": 1.13, "density_g_per_cm3": 8.8, "volume_Å3_per_atom": 15.7, "magnetic_order": "none", "dimensions_of_bonding": 3, "is_polar": false, "nearest_neighbours_Å": {"Pd–In": 2.73, "Ti–Cu": 2.73, "Ti–Pd": 2.73}, "neighbours": {"Ti": "4 Pd at 2.73 Å, 4 Cu at 2.73 Å and 6 In at 3.15 Å", "Pd": "4 Ti at 2.73 Å, 4 In at 2.73 Å and 6 Cu at 3.15 Å", "Cu": "4 Ti at 2.73 Å, 4 In at 2.73 Å and 6 Pd at 3.15 Å", "In": "4 Pd at 2.73 Å, 4 Cu at 2.73 Å and 6 Ti at 3.15 Å"}, "lowest_mixture_of_other_formulas": [{"formula": "TiPdCu", "space_group": "Pnma", "share_of_atoms": 0.375, "formation_energy_eV_per_atom": -0.456, "structure_is_by_analogy": true}, {"formula": "Pd2In3", "space_group": "P-3m1", "share_of_atoms": 0.312, "formation_energy_eV_per_atom": -0.556, "structure_is_from": "the Materials Project"}, {"formula": "Ti2Cu2In", "space_group": "P4_2/mnm", "share_of_atoms": 0.312, "formation_energy_eV_per_atom": -0.223, "structure_is_by_analogy": true}], "energy_above_that_mixture_meV_per_atom": 13}, "structure": {"cell": {"a": 6.31}, "sites": [["Ti", "4a", 0, 0, 0], ["Pd", "4c", 0.25, 0.25, 0.25], ["Cu", "4d", 0.75, 0.75, 0.75], ["In", "4b", 0.5, 0.5, 0.5]], "relaxed_in": "r²SCAN", "before_relaxation": {"source": "a calculated one from the Alexandria database", "space_group": "F-43m", "cell": {"a": 6.367}, "sites": [["Ti", "4a", 0, 0, 0], ["Pd", "4c", 0.25, 0.25, 0.25], ["Cu", "4d", 0.75, 0.75, 0.75], ["In", "4b", 0.5, 0.5, 0.5]]}}, "notes_on_the_results": {"notes": ["The formation energy is relative to ω-Ti (lower in r²SCAN than its usual form), fcc Pd (ferromagnetic in r²SCAN, unlike the real metal; the moments lower that metal by about 10 meV per Pd atom), fcc Cu and tetragonal In.", "No lower state came from starting with parallel or opposed spins."]}, "run_times": {"relaxation_and_ground_state": ["The learned potential PET-MAD, first guess at the structure, which DFT may not use (4 atoms): 11 s on 4 vCPUs (AMD EPYC).", "r²SCAN single point, 7 runs: from 4 s (4 atoms, 8×8×8 k-mesh, spin-polarised, light settings) to 17 s (8 atoms, 256 k-points, spin-polarised, light settings) on 4 vCPUs (AMD EPYC), summing to 57 s.", "r²SCAN relaxation, 2 runs (4 atoms, 4 steps): 8 s (9×9×9 k-mesh) and 11 s (15×15×15 k-mesh) on 4 vCPUs (AMD EPYC).", "r²SCAN single point with band energies (4 atoms, 9×9×9 k-mesh, bands at 132 k-points): 9 s on 4 vCPUs (AMD EPYC).", "Together these used 6.4 vCPU-minutes."]}}